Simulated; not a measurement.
{"formula": "Sr2TiPd3As4", "space_group": "P-4m2", "property": "orbital make-up of the electronic states", "method": {"name": "r²SCAN, with Löwdin's projections of the states", "program": "our DFT code", "known_error": "In our tests on 61 crystals, our DFT code and VASP agreed within 0.05 eV on a centre and 1 point on a share nine times in ten, but another choice of orbitals often changes a share by 10 to 60% of itself, and typically moves a centre by 0.1 eV, or by 0.3 for an early metal's d and 0.7 for a metal's p."}, "notes": ["Our DFT code projects the states on free atoms' orbitals, made orthogonal by Löwdin's method, and our own script averages over energy, so counts and shares are approximate.", "A shell's centre is the mean energy of the middle 80% of its filled states, over all its element's atoms, and its marks are the means around their 10% and 90% points. Its count includes its share of the bonds, so a formally empty shell has one too.", "Energies are from the Fermi level, and states are counted down to −12 eV, or −17 for Ti 3d, As 4s and As 4p. A shell may have gaps between its marks, so its centre is a mean and needn't be a level. Weight in a distant band can pull a mark far out, and the centre too.", "Densities of states are of both spins, and are converged to about 5%, except beside narrow peaks and in dips. Those at the Fermi level are averaged over about 0.1 eV, so beside a steep edge they take in its tail.", "The rest of the states lies in shells that aren't named, such as most elements' outer s, or in no orbital, as between the atoms. Most metals' empty p shells aren't projected on, so their neighbours' counts and shares take in part of that weight.", "The empty d shell of Sr is projected on for the shares, and not for the counts.", "The d shell of Sr is wide enough to take in part of the neighbours' states, so its weight at the Fermi level can be too high."], "caution": "The crystal's structure or ground state is in some doubt; see the notes after the results.", "structure": {"cell": {"a": 4.37, "c": 10.604}, "sites": [["Sr", "2g", 0, 0.5, 0.2653], ["Ti", "1a", 0, 0, 0], ["Pd", "1b", 0.5, 0.5, 0], ["Pd", "2g", 0, 0.5, 0.6223], ["As", "1c", 0.5, 0.5, 0.5], ["As", "1d", 0, 0, 0.5], ["As", "2g", 0, 0.5, 0.8681]], "relaxed_in": "r²SCAN", "starting_structure": "a calculated one from the Alexandria database"}, "values": {"filled_shells": {"Ti 3d": {"electrons_per_atom": 2.9, "centre_eV": -1.94, "lower_mark_eV": -5.3, "upper_mark_eV": -0.3}, "Pd 4d": {"electrons_per_atom": 9.3, "centre_eV": -3.46, "lower_mark_eV": -5.2, "upper_mark_eV": -1.6}, "As 4s": {"electrons_per_atom": 1.7, "centre_eV": -11.46, "lower_mark_eV": -12.6, "upper_mark_eV": -6.0}, "As 4p": {"electrons_per_atom": 3.9, "centre_eV": -3.64, "lower_mark_eV": -5.8, "upper_mark_eV": -1.0}}, "states_at_the_fermi_level_per_eV_per_atom": 0.35, "mean_states_per_eV_per_atom_in_ranges_from_the_fermi_level": {"−1.5 to 0 eV": 0.48, "−0.3 to 0 eV": 0.32, "0 to 0.3 eV": 0.43, "0 to 1.5 eV": 0.53}, "shares_at_the_fermi_level_percent": {"Ti 3d": 48, "As 4p": 20, "Pd 4d": 13, "Sr 4d": 10, "As 4s": 3, "the rest": 6}, "states_at_the_fermi_level_per_eV_per_atom_of_its_element": {"Sr 4d": 0.17, "Ti 3d": 1.7, "Pd 4d": 0.16, "As 4s": 0.024, "As 4p": 0.18}}, "ground_state": {"method": "r²SCAN", "program": "our DFT code", "energy_above_hull_meV_per_atom": 57, "magnetic_order": "antiferromagnetic", "kind_of_order_is_decided_in_this_method": false}, "notes_on_the_results": {"notes": ["Within 1.5 eV of the Fermi level the density of states, per eV and atom and averaged over about 0.1 eV, is highest (0.71) at the upper end of that range. Within 1.5 eV of the Fermi level it is lowest (0.31) at −0.10 eV.", "The remaining notes are on the crystal's structure and ground state.", "The magnetic order is undecided, since the lowest states are too close to rank with confidence. DFT often gives a metal weak moments that the real one lacks, so this one's may not be real."]}, "run_times": {"this_property": ["Our DFT code, r²SCAN single point with density of states, 2 runs (20 atoms, 192 k-points, 900-point k-mesh for the density of states, spin-polarised): 2.5 to 2.8 min each on 16 vCPUs (AMD EPYC).", "Of these, the runs added for the analysis of the shells (methods run: r²SCAN) used 44 vCPU-minutes.", "Of these, the runs added for the analysis of the Fermi level (methods run: r²SCAN) used 40 vCPU-minutes.", "A calculation may also rest on runs that weren't added for it."]}}